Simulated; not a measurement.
{"step": "SiF3* → SiF2* + F*", "face": "C54-TiSi₂(111)", "about": "Part of a network of reactions for the thermal atomic layer deposition of TiSi2 on itself. The slab was cut from the crystal at rev-vdW-DF2's lattice (a = 4.805, b = 8.267, c = 8.541 Å), and is 6.9 Å thick, with its lowest 42% of atoms held and Si outermost. In rev-vdW-DF2 it had the lowest surface energy of 26 endings of 9 low-index faces that aren't polar, each in its smallest cell, at chemical potentials midway between those of the film's equilibria with its two neighbouring solids. In rev-vdW-DF2's tests of this slab with Cl, CO and an adatom, a finer k-mesh than the energies' moved an energy of adsorption by up to 0.01 eV (1.1%), a wider cell (where the site was the same) by 0.006 eV (0.5%), and more held layers by 0.04 eV (3.5%), where the percentages are of those energies' mean size. The film is taken to be this form of the crystal, though it may grow in another, or be amorphous.", "method": "Plane-wave PAW DFT in our DFT code. rev-vdW-DF2 made the structures and vibrations, from starts that learned potentials proposed, and r²SCAN+rVV10, optB88-vdW and RPBE are single points on those structures. optB88-vdW is close kin to rev-vdW-DF2, so their agreement shows little, and RPBE has no dispersion, so it binds large fragments too weakly. A star marks what is adsorbed. Each fragment is alone in its cell on a clean face, where a film that grows is crowded and rough. Energies are electronic, with no zero-point energy unless they say so. The slab is Ti24Si48, with its lowest 30 atoms held, in a cell of 1.36 nm² by 22.5 Å, with a dipole correction. Its k-mesh is 2×2 shifted for structures and 3×3 for energies, which are extrapolated from a Gaussian smearing of 0.2 eV. Each energy had a search for lower electronic states. rev-vdW-DF2's also tested for a magnet, and the other methods have spin only where it found one. Wavenumbers are with the slab held still, so by the reduced mass the stretch of a bond to one of its atoms is too low, by up to about half where that atom is much the lighter. Reactants and products are each at their lowest found, and apart, from runs that aren't among those timed here. Atoms count as bonded within 1.22 times the sum of their covalent radii plus 0.1 Å, and hollows of different stacking aren't told apart.", "search": "The learned potential PET-MAD began 18 scans and 40 guesses with the bonds half made, and refined the lowest, which it also tried at 24 other places. Another learned potential climbed from 32 copies of the lowest tops. DFT tried 3 of the lowest paths, and a lower one may exist. Moves between sites and conformers are taken to be faster than the step. One calculator jumped between all these structures, which is the likely cause of any warning on its trajectory's energy.", "known_errors": ["Against 15 barriers of small molecules on Ru, Rh, Ir and NiAl, derived from measurements (three are those of functionals that match molecular beams, one of them RPBE), the mean absolute error was 0.41 eV (46% of the mean size) in rev-vdW-DF2, 0.50 (55%) in r²SCAN+rVV10, 0.35 (39%) in optB88-vdW and 0.16 (18%) in RPBE. On average rev-vdW-DF2 put the 7 from the gas 0.56 eV (77%) too low, the 5 splittings on the surface 0.29 eV (31%) too low and the 3 recombinations 0.28 eV (22%) too high. In rev-vdW-DF2, 29 differences between them of over 0.2 eV (0.87 on average) were 58% off, and 86% had the right sign. So rev-vdW-DF2 missed our pass mark (0.2 eV and 25%, with differences under 50% off and 85% right in sign). RPBE met it. Trends between faces are barely tested. No measured case had a halogen, a precursor or a large ligand, or was on Mo or a silicide.", "A random 162 steps were searched again on PET-MAD alone, about three times as hard and from another seed. In rev-vdW-DF2 its top was over 0.1 eV lower (about 14% of a typical barrier) in 24, and that much higher in 11. Only 10 of the lower ones were converged saddles that lead to the products, and those were at most 0.5 eV lower.", "As a test of the program alone, VASP made r²SCAN+rVV10 single points on the same structures for 1099 steps of smaller fragments without spin. Its barriers differed from our DFT code's by a mean 0.004 eV (0.6% of their mean size), and by at most 0.03."], "outcome": "The top is a saddle that was converged on DFT's forces, with a negative curvature along its mode. DFT relaxations from its two sides gave the structures before and after it. Those could stop at 0.05 eV/Å, so either may be a shelf and no true minimum.", "top_above_the_reactants_eV": {"rev-vdW-DF2": 0.44, "r²SCAN+rVV10": 0.52, "optB88-vdW": 0.47, "RPBE": 0.4, "range": "0.12 eV, 26% of their mean size (0.08 eV without RPBE)"}, "reaction_energy_eV": {"rev-vdW-DF2": 0.47, "r²SCAN+rVV10": 0.57, "optB88-vdW": 0.51, "RPBE": 0.38, "range": "0.19 eV, 39% of their mean size (0.10 eV without RPBE)", "signs": "agree"}, "rates": {"about": "By transition-state theory, at kT/h over the highest in free energy of the top and the two sides, with no tunnelling, diffusion or count of equivalent paths. Where two fragments meet, a constant is per site, and is to be multiplied by both coverages. The adsorbate's atoms vibrate harmonically on a rigid slab, with imaginary modes and those under 50 cm⁻¹ raised to that, which understates the entropy of what is loosely bound.", "°C": [200, 300, 400], "forward": {"rev-vdW-DF2_zero_point_change_to_the_top_eV": -0.03, "rev-vdW-DF2_prefactor_over_the_top_at_300_°C_per_s": "2.4e+12", "log10_rate_constant_per_s": {"rev-vdW-DF2": [8.0, 8.8, 9.3], "r²SCAN+rVV10": [7.1, 8.0, 8.7], "optB88-vdW": [7.6, 8.5, 9.1], "RPBE": [8.4, 9.1, 9.6], "range": [1.3, 1.1, 0.9], "range_without_RPBE": [0.9, 0.8, 0.6]}}, "backward": {"rev-vdW-DF2_zero_point_change_to_the_top_eV": 0.0, "rev-vdW-DF2_prefactor_over_the_top_at_300_°C_per_s": "1.5e+12", "log10_rate_constant_per_s": {"rev-vdW-DF2": [12.6, 12.5, 12.5], "r²SCAN+rVV10": [12.7, 12.6, 12.6], "optB88-vdW": [12.6, 12.5, 12.5], "RPBE": [12.1, 12.1, 12.1], "range": [0.6, 0.5, 0.5], "range_without_RPBE": [0.1, 0.1, 0.1]}}}, "in_rev-vdW-DF2": {"apart": {"SiF3*": "Si to 1 Si and 1 Ti", "F*": "F to 1 Si", "SiF2*": "Si to 2 Si and 1 Ti"}, "along_the_path": {"before": {"eV_against_the_top_on_the_structures_mesh": -0.44, "parting_Si2–F4_Å": 1.62, "bonded": "Si to 1 Si and 1 Ti"}, "top": {"eV_against_the_top_on_the_structures_mesh": 0.0, "parting_Si2–F4_Å": 2.32, "bonded": "Si to 1 Si and 1 Ti; F to 1 Si"}, "after": {"eV_against_the_top_on_the_structures_mesh": -0.01, "parting_Si2–F4_Å": 2.75, "bonded": "Si to 2 Si and 1 Ti; F to 1 Si"}}, "at_the_top": {"bonds_to_the_slab_Å": {"Si2–Ti(s)": [2.45], "Si2–Si(s)": [2.69], "F4–Si(s)": [1.71]}, "own_bonds_Å": {"F1–Si2": 1.6, "Si2–F3": 1.6}, "bader_charge_e": -0.92, "bader_charges_e": {"F1": -0.85, "Si2": 1.65, "F3": -0.85, "F4": -0.87}, "work_function_eV": {"clean": 4.68, "with_it": 5.13}, "d_band_centre_of_the_bonded_atoms_when_clean_eV": 1.13, "largest_move_of_a_slab_atom_Å": 0.26, "wavenumbers_cm-1": "82i 42 81 88 144 169 182 260 359 509 821 856", "structure_Å": "F1 0.00 0.00 2.51; Si2 0.87 -0.85 1.47; F3 1.98 -1.52 2.43; F4 -0.51 -2.68 1.83; Ti(s) 0.71 -0.70 -0.97; Si(s) -0.82 -2.49 0.16"}}, "notes": ["In rev-vdW-DF2, r²SCAN+rVV10, optB88-vdW the top lies below the reactants or the products, so the barrier is only the rise to the higher of those."], "run_times": ["a search for a fragment's poses with the learned potential PET-MAD (76 atoms): 480 s on 16 vCPUs (AMD EPYC).", "a search for a step's saddles with the learned potential PET-MAD (76 atoms): 820 s on 16 vCPUs (AMD EPYC).", "rev-vdW-DF2 search for a saddle and its ends in our DFT code, with the learned potential PET-MAD choosing the steps, 2 runs (76 atoms): 297 to 329 s each on 16 vCPUs (AMD EPYC).", "rev-vdW-DF2 relaxation of a slab in our DFT code (72 atoms): 25 s on 16 vCPUs (AMD EPYC).", "rev-vdW-DF2 single point on a slab in our DFT code, with a search for lower electronic states, 3 runs (72 to 76 atoms): 15 to 228 s each on 16 vCPUs (AMD EPYC).", "r²SCAN+rVV10 single point on a slab in our DFT code, with a search for lower electronic states, 2 runs (72 to 76 atoms): 68 to 155 s each on 16 vCPUs (AMD EPYC).", "optB88-vdW single point on a slab in our DFT code, with a search for lower electronic states, 2 runs (72 to 76 atoms): 23 to 44 s each on 16 vCPUs (AMD EPYC).", "RPBE single point on a slab in our DFT code, with a search for lower electronic states, 2 runs (72 to 76 atoms): 30 to 31 s each on 16 vCPUs (AMD EPYC).", "searches for saddles and their ends with a learned potential, and not DFT (76 atoms): 6 s on one shared H100.", "rev-vdW-DF2 force constants of an adsorbate by finite differences in our DFT code (76 atoms): 347 s on 16 vCPUs (AMD EPYC)."]}